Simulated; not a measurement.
{"formula": "BiFeF6", "space_group": "R-3", "property": "phonon spectrum", "method": {"name": "harmonic phonons by finite displacements in r²SCAN+U", "program": "Our DFT code for the forces and phonopy 4.13 for the interpolation, with our own scripts for the force constants and sums", "known_error": "In our tests of r²SCAN, 11 of 136 crystals with a measured structure had an imaginary mode, and in 7 crystals whose lowest mode was at 20i to 73i cm⁻¹, VASP's lay within 9 cm⁻¹ of it."}, "notes": ["The force constants are from frozen waves at 8 distinct wavevectors, on a superlattice that is at least 10 Å across.", "Its magnetic state has less symmetry than its space group, as has any distortion that comes with it, which can split modes, and where it makes two kinds of one named point, the softer is listed.", "The LO–TO splitting is from Born charges and ε∞ found by perturbation theory in our DFT code with PBEsol+U, on the crystal as relaxed in PBEsol+U, with a U of 3.5 eV on Fe, so the longitudinal modes and the highest frequency are less sure than the rest.", "The optical frequencies at Γ are without the shift of the longitudinal modes.", "The zone's boundary is listed only where a wave doubles the cell.", "The dispersion's lines are in the reciprocal axes of the conventional cell, and run from Γ up to the wave that doubles the primitive cell. A point with * is interpolated, which is least sure for the lowest branches, and can make a real mode imaginary. At ζ = 0 the longitudinal modes have their shift for that direction. The moments make some equivalent directions unlike. Each line is only one of those, and its indices don't say which.", "A negative frequency is an imaginary one.", "Wavevectors q are in the reciprocal axes of the conventional cell.", "The vibrations are calculated without spin–orbit coupling, which can shift them with such heavy atoms.", "The remaining notes are on the crystal's structure and ground state.", "In our tests on five chlorides and bromides, the gap in r²SCAN with a U was up to 1.5 eV too narrow. We have tested no fluoride, whose gap may be several eV too narrow.", "r²SCAN+U can choose the wrong magnetic order, or give one to a crystal that really has none."], "caution": "Some of these results are doubtful; see the notes after them.", "values": {"has_imaginary_modes": true, "most_imaginary_frequency_cm-1": -23, "most_imaginary_at": "q = (1/2, 0, 1/2)", "highest_frequency_cm-1": 589, "optical_frequencies_at_gamma_cm-1": [101, 105, 105, 114, 114, 148, 148, 181, 206, 247, 265, 271, 271, 277, 277, 393, 393, 406, 406, 408, 565], "highest_longitudinal_frequency_at_gamma_cm-1": 582, "frequencies_at_zone_boundary_cm-1": {"q = (1/2, 0, 1/2)": [-23, 31, 55, 94, 102, 109, 122, 134, 160, 178, 196, 220, 222, 248, 268, 283, 310, 319, 320, 332, 459, 460, 538, 568], "q = (0, 1/2, 1)": [-15, 22, 29, 84, 105, 105, 110, 110, 145, 156, 170, 174, 225, 251, 280, 284, 291, 319, 403, 405, 406, 418, 498, 553], "q = (0, 0, 3/2)": [35, 40, 40, 99, 99, 119, 119, 125, 164, 170, 170, 226, 251, 251, 268, 304, 304, 311, 315, 315, 458, 458, 547, 589]}, "dispersion_cm-1": {"(ζ, 0, 0)": {"ζ = 0": [0, 0, 0, 101, 105, 114, 114, 115, 148, 171, 181, 206, 247, 265, 271, 271, 277, 306, 393, 406, 406, 408, 565, 567], "ζ = 3/8*": [30, 40, 54, 74, 94, 115, 121, 128, 158, 164, 200, 206, 225, 252, 267, 280, 301, 309, 340, 364, 439, 449, 549, 564], "ζ = 3/4*": [19, 47, 56, 92, 104, 108, 112, 129, 156, 165, 180, 212, 238, 255, 260, 282, 303, 314, 329, 389, 404, 461, 549, 567], "ζ = 9/8*": [40, 46, 51, 90, 103, 108, 112, 121, 162, 164, 178, 216, 251, 253, 260, 292, 296, 307, 336, 353, 442, 444, 555, 579], "ζ = 3/2": [-15, 22, 29, 84, 105, 105, 110, 110, 145, 156, 170, 174, 225, 251, 280, 284, 291, 319, 403, 405, 406, 418, 498, 553]}, "(ζ, ζ, 0)": {"ζ = 0": [0, 0, 0, 101, 105, 114, 114, 115, 148, 171, 181, 206, 247, 265, 271, 271, 277, 306, 393, 406, 406, 408, 565, 567], "ζ = 1/6*": [26, 36, 50, 79, 93, 105, 124, 134, 154, 164, 195, 206, 229, 256, 268, 274, 293, 313, 341, 388, 414, 452, 553, 569], "ζ = 1/4*": [22, 41, 58, 81, 95, 106, 117, 129, 161, 168, 199, 201, 223, 251, 263, 278, 303, 321, 324, 383, 416, 458, 550, 557], "ζ = 1/3*": [25, 37, 57, 90, 93, 104, 110, 119, 162, 169, 186, 195, 221, 252, 258, 280, 310, 323, 334, 388, 415, 452, 535, 551], "ζ = 1/2": [-15, 22, 29, 84, 105, 105, 110, 110, 145, 156, 170, 174, 225, 251, 280, 284, 291, 319, 403, 405, 406, 418, 498, 553]}, "(0, 0, ζ)": {"ζ = 0": [0, 0, 0, 105, 105, 107, 114, 114, 148, 148, 206, 229, 247, 271, 271, 277, 277, 289, 393, 393, 406, 406, 565, 582], "ζ = 3/8*": [25, 25, 31, 103, 103, 103, 113, 113, 153, 153, 200, 232, 249, 264, 264, 282, 282, 292, 372, 372, 425, 425, 562, 584], "ζ = 3/4*": [42, 42, 49, 98, 98, 101, 115, 115, 161, 161, 188, 230, 257, 257, 257, 288, 288, 301, 347, 348, 443, 443, 555, 586], "ζ = 9/8*": [42, 43, 44, 98, 98, 115, 118, 118, 168, 168, 173, 227, 252, 252, 265, 296, 296, 308, 327, 327, 454, 454, 549, 588], "ζ = 3/2": [35, 40, 40, 99, 99, 119, 119, 125, 164, 170, 170, 226, 251, 251, 268, 304, 304, 311, 315, 315, 458, 458, 547, 589]}}, "density_of_states": {"bin_width_cm-1": 40, "percent_of_modes": [7, 6, 16, 9, 9, 6, 10, 10, 5, 4, 5, 3, 0, 6, 2], "percent_imaginary": 0.2}, "mean_frequency_cm-1": null, "zero_point_energy_meV_per_atom": null, "vibrational_entropy_J_per_K_mol_atoms": null, "isochoric_heat_capacity_J_per_K_mol_atoms": null}, "structure": {"cell": {"a": 5.344, "c": 14.754}, "sites": [["Bi", "3a", 0, 0, 0], ["Fe", "3b", 0, 0, 0.5], ["F", "18f", 0.0324, 0.3788, 0.2435]], "relaxed_in": "r²SCAN+U (U = 2.5 eV on Fe)", "starting_structure": "a calculated one, made by putting other elements into a structure from the Materials Project or the Crystallography Open Database and relaxing it with the learned potential PET-OMat"}, "ground_state": {"method": "r²SCAN+U", "program": "our DFT code", "energy_above_hull_meV_per_atom": 54, "magnetic_order": "antiferromagnetic"}, "notes_on_the_results": {"notes": ["There are imaginary modes at 6 of the 8 wavevectors that were calculated. The lowest calculated mode is 23i cm⁻¹ at q = (1/2, 0, 1/2). It has 65% of its kinetic energy on F and 35% on Bi. F moves furthest. So the crystal would probably distort at 0 K, unless zero-point motion prevents it. Heat can make such a structure stable, which harmonic phonons can't show.", "The sums over the modes don't count as values, since they need every mode to be real. With every imaginary mode, which is 0.2% of all, taken as a real one of the same size, the sums over the zone give a mean frequency of 237 cm⁻¹, a zero-point energy of 44.1 meV per atom, and at 298 K an entropy of 29.9 and a heat capacity of 21.8 J/(K·mol of atoms). The lowest gap in the spectrum runs from 60 to 73 cm⁻¹.", "The forces are those of its calculated antiferromagnetic order at 0 K."]}, "run_times": {"this_property": ["Our DFT code, r²SCAN+U single point, 124 runs (spin-polarised): from 9 s (16 atoms, 96 k-points) to 36 s (32 atoms, 48 k-points) on 16 vCPUs, summing to 45 min.", "Our DFT code, PBEsol+U single point (16 atoms, 48 k-points, spin-polarised): 13 s on 4 vCPUs (AMD EPYC).", "Our DFT code, PBEsol+U single point (16 atoms, 168 k-points, spin-polarised): 15 s on 16 vCPUs (AMD EPYC).", "Our DFT code, PBEsol+U relaxation (16 atoms, 48 k-points, spin-polarised, 7 steps): 12 s on 16 vCPUs (AMD EPYC).", "Our DFT code, PBEsol+U single point with band energies, 2 runs (16 atoms, 168 k-points, spin-polarised): 21 s (bands at 44 k-points) and 31 s (bands at 145 k-points) on 16 vCPUs (AMD EPYC).", "Our DFT code, PBEsol+U DFPT permittivity and Born charges with their ground state (16 atoms, 75 k-points, further k-points of its own for the field's response, spin-polarised): 43 s on 16 vCPUs (Intel Xeon).", "phonopy, phonon spectrum and thermal properties from given force constants (8 atoms): 4 s on 4 vCPUs (AMD EPYC).", "phonopy, phonon density of states from given force constants (8 atoms): 2 s on 4 vCPUs (AMD EPYC).", "phonopy, phonon dispersion from given force constants (8 atoms): 2 s on 4 vCPUs (AMD EPYC).", "Together these used 13 vCPU-hours."]}}